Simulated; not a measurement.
{"formula": "FeAsO4", "space_group": "P-1", "property": "magnetic ordering temperature, exchange couplings and magnons", "method": {"name": "r²SCAN+U (U = 2.5 eV on Fe) fit to collinear orders' energies, with a classical Monte Carlo", "program": "The DFT code and UppASD 6.0.2", "known_error": "On oxides and fluorides with a U it was mostly too low, and came within a quarter of the measured ordering temperature for 7 of 9 in our first test but only 1 of 11 in a second, where it gave 0.1 to 2 times the measured one, and it was far too high for a ferromagnetic iodide."}, "notes": ["These values belong to the calculated collinear order, which may well not be the real one, and another order would have others.", "The couplings are from the energies of collinear orders, with the relaxed crystal held. 24 runs were made, in cells of up to 24 atoms. The k-meshes have 32 to 75 points.", "The model leaves out anisotropy, which can hold a collinear order against a small gain.", "The Curie–Weiss temperature is much rougher than an ordering temperature, and can have the wrong sign where couplings compete.", "A coupling's neighbours are the number of such pairs that an atom of its first site has, on average.", "With the same couplings, quantum spins S would have mean-field and Curie–Weiss temperatures (S + 1)/S times as large as these classical ones.", "With a U the couplings and magnons may still be too strong. Classical spins order too low, which can hide that in the temperature.", "The remaining notes are on the crystal's structure and ground state.", "In our tests on oxides, the gap in r²SCAN with a U missed measured ones by 0.5 eV on average, and was about as often too wide as too narrow.", "r²SCAN+U can choose the wrong magnetic order, or give one to a crystal that really has none."], "caution": "Some of these results are doubtful; see the notes after them.", "values": {"neel_temperature_K": 38, "mean_field_temperature_K": 91, "curie_weiss_temperature_K": -120, "model_keeps_the_order": false, "magnon_bandwidth_meV": null, "mean_spins_with_what_they_induce_μB": {"Fe": 5.0}, "chief_couplings": [{"pair": "Fe–Fe", "distance_Å": 3.27, "neighbours": 1, "spins": "opposed", "J_meV": -13.8}, {"pair": "Fe–Fe", "distance_Å": 4.6, "neighbours": 1, "spins": "opposed", "J_meV": -0.16}, {"pair": "Fe–Fe", "distance_Å": 4.65, "neighbours": 1, "spins": "parallel", "J_meV": 0.44}, {"pair": "Fe–Fe", "distance_Å": 4.89, "neighbours": 1, "spins": "parallel", "J_meV": -0.13}, {"pair": "Fe–Fe", "distance_Å": 4.97, "neighbours": 1, "spins": "parallel", "J_meV": -1.7}, {"pair": "Fe–Fe", "distance_Å": 5.25, "neighbours": 1, "spins": "parallel", "J_meV": -1.8}, {"pair": "Fe–Fe", "distance_Å": 5.31, "neighbours": 2, "spins": "opposed", "J_meV": -0.8}, {"pair": "Fe–Fe", "distance_Å": 5.39, "neighbours": 2, "spins": "parallel", "J_meV": -0.28}, {"pair": "Fe–Fe", "distance_Å": 5.41, "neighbours": 1, "spins": "opposed", "J_meV": -3.6}, {"pair": "Fe–Fe", "distance_Å": 6.04, "neighbours": 2, "spins": "opposed", "J_meV": -2.2}, {"pair": "Fe–Fe", "distance_Å": 6.5, "neighbours": 2, "spins": "opposed", "J_meV": -1.9}]}, "structure": {"cell": {"a": 5.308, "b": 5.394, "c": 6.503, "alpha": 72.18, "beta": 86.59, "gamma": 68.7}, "sites": [["Fe", "2i", 0.2066, 0.2616, 0.2009], ["As", "2i", 0.167, 0.1323, 0.725], ["O", "2i", 0.0834, 0.3593, 0.8774], ["O", "2i", 0.1087, 0.9446, 0.293], ["O", "2i", 0.2594, 0.2873, 0.4846], ["O", "2i", 0.4223, 0.844, 0.865]], "relaxed_in": "r²SCAN+U (U = 2.5 eV on Fe)", "starting_structure": "a guess, made by putting other elements into another crystal's structure, and relaxing or resizing it with learned potentials"}, "ground_state": {"method": "r²SCAN+U", "program": "dft", "energy_above_hull_meV_per_atom": 0, "magnetic_order": "antiferromagnetic"}, "notes_on_the_results": {"notes": ["They are fitted to E = −Σ J e·e over pairs of unit vectors, so a positive J favours parallel spins. There are 13 couplings, out to 7.1 Å, which take in those of longer bonds. Of the couplings, 2 are too small to tell from none, and taken as none. The fit misses the energies by 0.06 meV per spin, where those energies span 27 meV per spin.", "All of one atom's couplings add up to: Fe +23.5 meV. In such a sum each counts as positive where it favours this order. In the model, parallel spins lie 27 meV per spin above this order, with the structure held.", "Cooled in UppASD, the model ends in a spiral or canted state, 0.11 meV per spin below this order. That gain is 0.9% of the cooled state's energy. In that state the Fe–Fe pairs at 4.97 Å that are parallel in this order have a mean cosine of +0.15, and the Fe–Fe pairs at 6.50 Å that are opposed in this order have a mean cosine of −0.53.", "In a classical Monte Carlo (UppASD) the cooled state orders at 38 K, against 91 K in mean field. That state isn't the collinear order that was calculated, but is nearly level with it and has no net moment either, so its temperatures are taken for the crystal's."]}, "run_times": {"this_property": ["r²SCAN+U single point, 22 runs (24 atoms, spin-polarised): from 8 s (36 k-points) to 19 s (32 k-points) on 16 vCPUs (AMD EPYC), summing to 4.0 min.", "r²SCAN+U single point, 2 runs (12 atoms, 75 k-points, spin-polarised): 19 to 24 s each on 4 vCPUs (AMD EPYC).", "UppASD, classical Heisenberg Monte Carlo temperature scan with the model's ground state (4 spins and 30 couplings per cell, supercells of some thousands of spins): 24 s on 16 vCPUs (Intel Xeon).", "Together these used 74 vCPU-minutes."]}}